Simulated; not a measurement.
{"formula": "MgZnO2", "space_group": "Pmc2_1", "property": "a dopant's or impurity's charge states, levels and formation energy", "of": {"defect": "Sb on Zn's site"}, "series": ["Guests on Zn's site in MgZnO2 (Pmc2_1)", "Sb on Zn's site in different crystals"], "results": {"r²SCAN": {"method": {"name": "r²SCAN supercell at one k-point, searched from several starting structures in PBEsol, corrected for its size, and set against HSE06's band edges, with the energies of the states that are stable or nearly so from a larger supercell of 160 atoms", "program": "VASP 6.6.1 for the supercells and the alignment of the band edges, and our DFT code for the host's permittivities, gap in HSE06 and competing phases, with our own scripts for the search, the relaxations and the size correction", "known_error": "As it's run here, against 16 measured levels of s and p elements on a site (12 in Si or Ge), this method was 0.09 eV off on average, or 7% of the gap (34% at worst), where guessing mid-gap is 31% off. That passed our mark. It gave no value for 2 more. The tests of the method as it's run here weren't blind: the calculation, and our rules for which values count, were refined after results on those cases had been seen, though nothing was fitted to them. Formation energies were checked only for 8 interstitial 3d metals in Si, and were 0.43 eV (16%) from measured ones on average, and mostly too low.", "formation_energies": "They are VASP's, all raised by 0.08 eV, which is our DFT code's difference from it on single points at a charge of +1, each with its own elements. That is because VASP's PAW files here are lighter. At a charge of +3 the shifted energy still lies about 0.15 eV above our DFT code's."}, "values": {"host_band_gap_in_HSE06_eV": 3.87, "stable_charges": [3, 1], "further_charges_may_be_stable": true, "transition_levels": [{"charges": "+3/+1", "above_valence_band_eV": 1.77, "below_conduction_band_eV": 2.1}], "formation_energy_with_fermi_level_at_valence_band_top_eV": {"+3": -4.27, "+2": -2.45, "+1": -0.74}, "formation_energy_with_fermi_level_in_mid_gap_eV": 1.2, "growth_for_these_energies": {"favours_the_defect": "most", "chemical_potentials_from_elements_at_0_K_eV": {"Sb": 0.0, "Zn": -0.81}, "in_equilibrium_with": ["the phases into which the crystal would decompose, in its place", "elemental Sb", "solid ZnO from the Materials Project", "solid MgSb₂O₄ from the Materials Project", "solid MgO from the Materials Project"]}, "capture_of_a_carrier": {"charge_before": 3, "captures": "electron", "zero_phonon_line_eV": 2.04, "relaxation_energy_eV": 0.8, "mean_phonon_energy_meV": null, "huang_rhys_factor": null, "classical_barrier_to_nonradiative_capture_eV": null, "emission_peak_if_radiative_eV": 1.24, "emission_width_at_300_K_eV": null}}, "bader_charges": {"method": "Bader's partition of r²SCAN's density in our DFT code, on VASP's structures and spins, in units of e. They are usually much smaller than formal charges.", "by_the_cell's_charge": {"+3": {"guest": 2.93, "atom_that_it_replaces": 1.27, "nearest_neighbours": [{"element": "O", "count": 5, "mean_charge": -1.41, "in_the_perfect_crystal": -1.5}]}, "+1": {"guest": 1.9, "atom_that_it_replaces": 1.27, "nearest_neighbours": [{"element": "O", "count": 4, "mean_charge": -1.46, "in_the_perfect_crystal": -1.5}]}}}, "second_code": {"method": "Our DFT code repeated the stable states in r²SCAN as single points on VASP's structures and spins, with its own PAW files and its own energies of the elements. It then searched each for a lower electronic state, with the spin free and the atoms held. The structures, the band edges, any change in a larger supercell and any hydrogen-like estimate are taken from the first calculation, so those aren't checked.", "levels_above_valence_band": {"(+3/+1)": {"VASP_eV": 1.77, "dft_eV": 1.84, "difference_as_percent_of_the_gap": 2.0}}, "formation_energy_from_the_elements_in_mid_gap": {"VASP_eV": 1.92, "dft_eV": 2.0, "difference_as_percent": 4.2}, "search_by_charge": {"+3": "It found no state more than 0.05 eV lower.", "+1": "It found no state more than 0.05 eV lower."}}, "g0w0": {"method": "Our DFT code ran G₀W₀ from r²SCAN, without spin–orbit coupling, on the host's own cell, with a k-mesh of 4×3×3, and on the defect's closed shells, with the supercell's 64 sites and one k-point. A closed shell's quasiparticle gives the level with the atoms held, and our own code corrects that for the cell's size, taking its charge as a point. VASP's energy of the relaxation that follows is added where an electron leaves, and subtracted where one arrives. A level that takes several electrons at once is the mean of its steps. These levels weren't converged in the cell's size or checked against measurements, and a d or f level can depend strongly on the functional from which G₀W₀ starts.", "host's_gap_eV": 4.8, "levels": {"(+3/+1)": {"r²SCAN's_level_as_percent_of_HSE06's_gap": 46, "G₀W₀'s_level_above_its_valence_band_eV": 2.26, "as_percent_of_its_gap": 47, "steps": [{"from_charge": 3, "to_charge": 2, "G₀W₀'s_level_with_the_atoms_held_eV": 2.99, "change_in_a_larger_supercell_eV": 0.41}, {"from_charge": 1, "to_charge": 2, "G₀W₀'s_level_with_the_atoms_held_eV": 1.31, "r²SCAN's_relaxation_energy_in_the_first_supercell_eV": 0.83, "change_in_a_larger_supercell_eV": 0.04}]}}}}, "HSE06": {"method": {"name": "HSE06 supercell at one k-point, with the atoms relaxed from where r²SCAN left them after a search in PBEsol, and corrected for its size, with r²SCAN's changes of energy in a larger supercell of 160 atoms", "program": "Our DFT code, after the semilocal runs in VASP 6.6.1, with our own scripts for the search, the relaxations and the size correction", "known_error": "As it's run here, against 18 measured levels of s and p elements on a site (13 in Si or Ge), this method was 0.08 eV off on average, or 9% of the gap (36% at worst), and mostly too high, where guessing mid-gap is 32% off. That passed our mark. The tests of the method as it's run here weren't blind: the calculation, and our rules for which values count, were refined after results on those cases had been seen, though nothing was fitted to them."}, "values": {"host_band_gap_eV": 3.87, "stable_charges": null, "transition_levels": [{"charges": "+3/+1", "above_valence_band_eV": 1.91, "below_conduction_band_eV": 1.95}, {"charges": "+1/0", "above_valence_band_eV": null, "below_conduction_band_eV": null}]}}, "DD-RSH-CAM": {"method": {"name": "DD-RSH-CAM supercell at one k-point, with the atoms relaxed from where r²SCAN left them after a search in PBEsol, and corrected for its size, with r²SCAN's changes of energy in a larger supercell of 160 atoms", "program": "Our DFT code, after the semilocal runs in VASP 6.6.1, with our own scripts for the search, the relaxations and the size correction", "known_error": "As it's run here, against 16 measured levels of s and p elements on a site (13 in Si or Ge), this method was 0.10 eV off on average, or 10% of the gap (42% at worst), and mostly too high, where guessing mid-gap is 31% off. That passed our mark. It gave no value for 2 more. The tests of the method as it's run here weren't blind: the calculation, and our rules for which values count, were refined after results on those cases had been seen, though nothing was fitted to them."}, "values": {"host_band_gap_eV": 5.73, "stable_charges": null, "transition_levels": [{"charges": "+3/+1", "above_valence_band_eV": 3.45, "below_conduction_band_eV": 2.28}, {"charges": "+1/0", "above_valence_band_eV": null, "below_conduction_band_eV": null}]}}}, "formation_energy_from_the_elements_in_mid_gap": {"about": "The guest comes from its element at 0 K, and any atom that it replaces returns to its own, so no compound limits their chemical potentials. The Fermi level is in the middle of HSE06's gap, and each method has its own lowest charge there. The elements have r²SCAN's structures and magnetic orders in each method, but for weak moments and moves worth under 0.05 eV, and any change that r²SCAN found in a larger supercell is added in each. Unless it's noted otherwise, the r²SCAN and rev-vdW-DF2 values are VASP's, shifted by our DFT code's difference from it on single points in r²SCAN. The HSE06 value comes from the same code and supercells as its levels, with no dispersion forces. The rev-vdW-DF2 value comes from single points in VASP on r²SCAN's structures and spins, at each charge within 0.5 eV of the lowest in r²SCAN. HSE06's and rev-vdW-DF2's formation energies haven't been checked against measurements.", "r²SCAN": {"program": "VASP, shifted towards our DFT code", "charge": 1, "energy_eV": 2.0}, "HSE06": {"no_value": "It isn't settled in this method."}, "rev-vdW-DF2": {"program": "VASP, shifted towards our DFT code", "charge": 1, "energy_eV": 1.62}, "agreement": {"on_the_sign": "they agree", "spread_eV": 0.38, "spread_as_percent_of_the_mean_size": 21}}, "explaining_quantities": {"about": "These are for the first supercell, and the charges that came out stable, except those whose energy is only an estimate. Each functional relaxes from the last one's structure, and stops once it's predicted to gain under 8 meV more (16 in r²SCAN, after its first step), so distances may be a few hundredths of an Å off its own minimum, or still the last one's. One k-point can split bonds that should be equal, by as much as 6% for a soft centre in a narrow gap, and so a splitting of that size doesn't show a real distortion. A guest's move off its site may be false too. Orbitals are Kohn–Sham ones at the supercell's one k-point, which misses the band edges, and count from that functional's own valence-band top with no correction for the cell's charge, so they aren't transition levels. The nearest atoms needn't all be bonded.", "host_band_edges_on_r²SCAN's_structure_with_the_mean_potentials_aligned": {"r²SCAN": {"valence_band_top_eV": 0.0, "conduction_band_bottom_eV": 2.66}, "HSE06": {"valence_band_top_eV": -0.92, "conduction_band_bottom_eV": 2.95}}, "host_static_permittivity_in_r²SCAN_principal_values": [6.5, 6.9, 7.7], "r²SCAN": {"moments_and_shares": "within VASP's atomic spheres", "nearest_atoms_of_the_replaced_atom_Å": {"O": [1.97, 1.98, 1.98, 1.99]}, "by_charge": {"+3": {"nearest_atoms_Å": {"O": [1.92, 1.93, 1.93, 1.98, 2.08]}, "guest_off_its_site_Å": 0.28, "largest_move_of_a_host_atom_Å": 0.81, "the_cell's_moment_μB": 0, "highest_filled_orbital": {"eV": -0.22, "percent_on_the_guest": 0}, "lowest_empty_orbital": {"eV": 2.32, "percent_on_the_guest": 22}}, "+1": {"no_atom_moved_in_this_functional": true, "nearest_atoms_Å": {"O": [2.1, 2.14, 2.14, 2.14]}, "guest_off_its_site_Å": 0.07, "largest_move_of_a_host_atom_Å": 0.2, "the_cell's_moment_μB": 0, "highest_filled_orbital": {"eV": 1.23, "percent_on_the_guest": 22}, "lowest_empty_orbital": {"eV": 3.58, "percent_on_the_guest": 6}}}}, "HSE06": {"moments_and_shares": "Hirshfeld's and Voronoi's, in our DFT code", "nearest_atoms_of_the_replaced_atom_Å": {"O": [1.97, 1.98, 1.98, 1.99]}, "by_charge": {"+3": {"is_settled": false, "nearest_atoms_Å": {"O": [1.91, 1.91, 1.92, 1.97, 2.06]}, "guest_off_its_site_Å": 0.28, "largest_move_of_a_host_atom_Å": 0.82, "the_cell's_moment_μB": 0, "highest_filled_orbital": {"eV": -0.23, "percent_on_the_guest": 0}, "lowest_empty_orbital": {"eV": 3.72, "percent_on_the_guest": 16}}, "+1": {"is_settled": false, "nearest_atoms_Å": {"O": [2.08, 2.13, 2.13, 2.13]}, "guest_off_its_site_Å": 0.07, "largest_move_of_a_host_atom_Å": 0.19, "the_cell's_moment_μB": 0, "highest_filled_orbital": {"eV": 1.8, "percent_on_the_guest": 24}, "lowest_empty_orbital": {"eV": 4.81, "percent_on_the_guest": 5}}}}, "DD-RSH-CAM": {"moments_and_shares": "Hirshfeld's and Voronoi's, in our DFT code", "nearest_atoms_of_the_replaced_atom_Å": {"O": [1.98, 1.98, 1.98, 1.99]}, "by_charge": {"+3": {"is_settled": false, "nearest_atoms_Å": {"O": [1.89, 1.89, 1.9, 1.96, 2.03]}, "guest_off_its_site_Å": 0.27, "largest_move_of_a_host_atom_Å": 0.85, "the_cell's_moment_μB": 0, "highest_filled_orbital": {"eV": -0.25, "percent_on_the_guest": 0}, "lowest_empty_orbital": {"eV": 5.75, "percent_on_the_guest": 11}}, "+1": {"is_settled": false, "nearest_atoms_Å": {"O": [2.07, 2.11, 2.12, 2.12]}, "guest_off_its_site_Å": 0.06, "largest_move_of_a_host_atom_Å": 0.17, "the_cell's_moment_μB": 0, "highest_filled_orbital": {"eV": 2.51, "percent_on_the_guest": 26}, "lowest_empty_orbital": {"eV": 6.7, "percent_on_the_guest": 5}}}}}, "structure": {"host": {"relaxed_in": "r²SCAN", "relaxed_by": "our DFT code", "cell": {"a": 3.265, "b": 5.614, "c": 5.153}, "sites": [["Mg", "2a", 0, 0.1706, 0], ["Zn", "2b", 0.5, 0.333, 0.5002], ["O", "2a", 0, 0.1638, 0.6163], ["O", "2b", 0.5, 0.3324, 0.1146]], "starting_structure": "an ordered model of a disordered alloy, made by putting other elements into a structure from the Materials Project or the Crystallography Open Database and relaxing it with the learned potential PET-OMat"}, "defect_in_r²SCAN": {"supercell_vectors_Å": [[-6.529, 5.614, 5.153], [-6.529, 5.614, -5.153], [-6.529, -5.614, 5.153]], "the_16_nearest_atoms_from_the_guest_by_charge_Å": {"+3": [["O", 0.0, 1.92, 0.18], ["O", 1.65, -0.97, 0.22], ["O", -1.66, -0.97, 0.22], ["O", -0.01, -0.01, -1.98], ["O", -0.01, 0.01, 2.08], ["Mg", 1.72, -0.97, 2.31], ["Mg", -1.73, -0.97, 2.31], ["Zn", 0.0, 2.0, 2.38], ["Mg", 1.7, 2.88, -0.34], ["Mg", -1.71, 2.88, -0.34], ["Mg", 1.65, -2.94, -0.34], ["Mg", -1.65, -2.94, -0.34], ["Mg", 1.67, -0.94, -2.81], ["Mg", -1.68, -0.94, -2.82], ["Zn", 3.43, 0.08, -0.34], ["Zn", -3.44, 0.08, -0.34]], "+1": [["O", 0.01, 2.03, 0.55], ["O", 1.79, -0.97, 0.64], ["O", -1.79, -0.98, 0.65], ["O", 0.0, 0.06, -2.14], ["O", 0.0, 0.04, 3.01], ["Mg", 1.69, -0.9, 2.64], ["Mg", -1.69, -0.9, 2.64], ["Zn", 0.0, 1.97, 2.6], ["Mg", -1.68, -2.84, -0.05], ["Mg", 1.68, -2.84, -0.05], ["Mg", -1.66, -0.88, -2.72], ["Mg", 1.67, -0.88, -2.72], ["Zn", -3.34, 0.07, -0.06], ["Zn", 3.35, 0.07, -0.06], ["Zn", 0.0, 2.0, -2.69], ["Mg", -1.67, 2.92, -0.05]]}}}, "notes": {"on all the methods": ["Charges from +3 to +1 were calculated, in a supercell of 64 atoms whose images lie 10.0 Å apart. There, at one mean-value k-point, away from Γ, VASP relaxed 45 defect structures with PBEsol, and then, with r²SCAN, the best at each charge that the defect held. A relaxation stops, often at its first step in the second functional, once it is predicted to gain under 4 meV more in the first or 8 meV in the second (16 after its first step), and that gain is counted. One that runs out of steps may have up to 50 meV left. The size correction (after Kumagai and Oba) uses a static permittivity of 6.5 to 7.7 by axis. Of the structures in PBEsol, 28 began from random distortions, at charges of +3, +2 and +1. Where PBEsol left other forms near the best there, the lowest few were relaxed in r²SCAN too. Last, three in PBEsol began from the best structure of a nearby charge. That stage found no clearly lower state that is counted.", "Only the nearest neighbours are listed, so longer bonds may be left out.", "Every value leaves out spin–orbit coupling, which in r²SCAN hardly changes the host's gap.", "The host was relaxed with its symmetry kept. On a coarser k-mesh that both codes took, VASP's gap with the supercell's PAW files differs from our DFT code's in HSE06 by −0.040 eV (−1.0%), and in DD-RSH-CAM by −0.059 eV (−1.0%). The conduction-band bottom is set by our DFT code's gap, so depths below it from VASP's cells would change by as much against VASP's own.", "DD-RSH-CAM's share of exact exchange comes from the electronic permittivity in r²SCAN, and wasn't made self-consistent. Fitted to the screening in the random-phase approximation on r²SCAN's bands, its inverse range is 1.39 Å⁻¹.", "The search can still miss a lower structure. In 91 settled defects of a random sample, twelve further random starting structures at each charge that they held lowered the least energy at some Fermi level by over 0.1 eV in 11, in r²SCAN's first supercell. The median of those falls was 0.4 eV (17% of the gap), and the largest 1.9 eV. Counting unstable charges too, 27 of 424 states fell by over 0.1 eV. This record's values include no such further random structures.", "To scale any error here, 0.1 eV is 2.6% of this crystal's gap in HSE06. The tests and other runs of ours that the methods' notes cite mostly used earlier builds of the programs."], "on r²SCAN": ["Aligned by the mean electrostatic potential, HSE06's valence-band top lies 0.92 eV below r²SCAN's, and its conduction-band bottom 0.29 eV above r²SCAN's, whose gap is 2.66 eV with the supercell's settings. Unless it is said below, a deep level stays put while those edges move, so its depth changes by that edge's shift.", "With r²SCAN, VASP also relaxed the states that are stable or nearly so in a larger supercell, of 160 atoms whose images lie 13.1 Å apart, and corrected them likewise. That changed their energies by −0.51 eV at +3, −0.10 eV at +2 and −0.06 eV at +1. The results include those changes, while the structures are the first cell's. Any other charge takes the change of the nearest one that was repeated. Counting from the valence-band top, the first cell alone gave (+3/+2) at 1.42 eV; (+2/+1) at 1.67 eV; (+1/0) shallow, about 0.084 eV from the conduction-band bottom by a hydrogen-like model. Not all of that is settled. A still larger cell might move (+3/+1) by up to as much again, either way.", "The level (+3/+1) takes more than one electron at once, but there the charge +2 lies 0.06 eV higher, so near that a negative U isn't shown.", "At a charge of +3, it has 5 O at 1.92 to 2.08 Å, where Zn had 4 O at 1.98 Å, and lies 0.3 Å off the site, and one O atom has moved 0.8 Å towards the defect's site. At a charge of +1, it has 4 O at 2.10 to 2.14 Å, where Zn had 4 O at 1.98 Å.", "These energies put the crystal 51 meV per atom above its competing phases of other formulas, so it is taken as level with them, which narrows the chemical potentials' range or fixes them.", "At a charge of +3 the defect can capture an electron from the conduction-band bottom, which frees 2.04 eV. The atoms then move, by 5.0 amu^½ Å in mass-weighted distance, and give 0.80 eV to phonons, so the emission peaks at 1.24 eV. That relaxation includes its change of −0.26 eV from the first supercell to the larger one in r²SCAN, since that cell changed the two charges' energies unequally. The motion and its forces are only those within the cell. Any error in HSE06's gap passes into these energies. So this capture's relaxation probably includes a step from one well to another, which one pair of parabolas doesn't describe, and no phonon energy, Huang–Rhys factor, barrier or width is given. This capture is at the level (+3/+2), 1.82 eV above the valence-band top and 2.04 eV below the conduction-band bottom. That isn't among the levels above, since the state at a charge of +2 misses being stable by 0.06 eV where it comes nearest. In that state, with one unpaired electron and 86% of the atoms' spin on one Sb and four O, it has 4 O at 2.00 Å, where Zn had 4 O at 1.98 Å. In our tests of an earlier version of this method in GaN, emission peaks were 0.15 to 0.9 eV too low, or 4 to 26% of its gap.", "No run was made at a negative charge, since the search stops where PBEsol shows no level of the defect's own for more electrons, so such a state isn't ruled out. No search was made for a distortion that traps its electron on the host's atoms, and one so light is taken to stay free.", "No charge more negative than +1 was calculated. The defect may rearrange again to take more carriers, so which of those are stable isn't known.", "These numbers aren't settled, and are only for information. With the Fermi level at the valence-band top, the formation energy came out at 3.04 eV at a charge of 0. Counted from the valence-band top, the runs put the level (+1/0) at 3.78 eV.", "O₂ is taken as no richer than at 1000 K and 1 bar, and all else is at 0 K. With the Fermi level less than 1.42 eV above the valence-band top its energy is below zero, so it would form until it had pushed the Fermi level back. No growth is in equilibrium with so unstable a crystal. ", "The size correction reaches 3.7 eV in the first supercell, so the energy at a charge of +3 and +2 is less sure. HSE06 often makes so wide a gap too narrow, by a few tenths of an eV or, in the widest, by over 2 eV, so levels may lie further from one edge or both than is given, and one just inside the true gap may be missed. The edges' error also passes into the formation energies of charged states, and of those with a shallow or localised carrier.", "The chemical potentials rest on energies at 0 K in r²SCAN, by our DFT code, of the elements, the host and any competing phases, each relaxed within its symmetry and searched for lower magnetic states in small cells. Those phases were picked from lists of known and predicted crystals by earlier calculations and learned potentials' estimates, so one may have been missed. Unmeasured cells that seem to be only the host with a little of the guest weren't counted."], "on HSE06": ["Our DFT code then relaxed the perfect cell and three of the defect's structures in HSE06, on the same lattice. The perfect cell's atoms moved by up to 0.01 Å, which gained 0.01 eV, and the defect's structures were given the same moves beforehand. The valence-band top and the gap of 3.87 eV are HSE06's by our DFT code for the crystal's own cell, whose atoms were relaxed likewise, but on a k-mesh and with its symmetry kept. That hardly changed the gap.", "The study in r²SCAN has these doubts. No charge more negative than +1 was calculated. The defect may rearrange again to take more carriers, so which of those are stable isn't known. The hybrid started only from its structures, so a level beside a charge of 0 isn't settled here either.", "At each structure's end our DFT code searched for a lower electronic state, with the net spin free. The atoms were held in that search, so it can miss a state that is lower only once they have moved. For the states that count it found none more than 0.03 eV lower.", "With r²SCAN, VASP also relaxed the states that are stable or nearly so in a larger supercell, of 160 atoms whose images lie 13.1 Å apart, and corrected them likewise. That changed their energies by −0.51 eV at +3, −0.10 eV at +2 and −0.06 eV at +1. HSE06 wasn't run in that cell, and its energies at those charges are given the same changes. A still larger cell might move a level by up to as much again, either way. Any other charge takes the change of the nearest one that was repeated.", "As the Fermi level rises through the gap, the defect's charge seems to go from +3 to +1, then 0. (+3/+1) lies 1.91 eV above the valence-band top and 1.95 eV below the conduction-band bottom. It takes more than one electron at once, but there the charge +2 lies 0.09 eV higher, so near that a negative U isn't shown. (+1/0) is shallow: no supercell had that charge, and a hydrogen-like model with a calculated band mass of 0.3 free-electron masses binds it by roughly 0.084 eV. No negative state was found to be stable in the gap.", "Counting from the valence-band top, the study from r²SCAN's energies, in the same gap, has (+3/+1) at 1.77 eV; (+1/0) shallow, about 0.084 eV from the conduction-band bottom by a hydrogen-like model. Not all of that study's levels are settled.", "At a charge of +3, it has 5 O at 1.91 to 2.06 Å, where Zn had 4 O at 1.98 Å, and lies 0.3 Å off the site, and one O atom has moved 0.8 Å towards the defect's site. At a charge of +1, it has 4 O at 2.08 to 2.13 Å, where Zn had 4 O at 1.98 Å.", "The defect's own relaxation in HSE06 gained 0.02 eV at +3, 0.02 eV at +2 and 0.00 eV at +1.", "The following capture's numbers are only for information, and aren't settled, since one of its two states isn't counted as stable. At a charge of +2 the defect can capture a hole from the valence-band top, which frees 2.01 eV. The atoms then move, by 5.2 amu^½ Å in mass-weighted distance, and give 1.81 eV to phonons, so the emission peaks at 0.20 eV. That relaxation includes its change of +0.36 eV from the first supercell to the larger one in r²SCAN, since that cell changed the two charges' energies unequally. Of the first supercell's 1.45 eV, 0.34 eV is the correction for the cell's size, mostly for the ions' polarisation beyond it. The motion and its forces are only those within the cell. Any error in HSE06's gap passes into these energies. So this capture's relaxation probably includes a step from one well to another, which one pair of parabolas doesn't describe, and no phonon energy, Huang–Rhys factor, barrier or width is given. This capture is at the level (+3/+2), 2.01 eV above the valence-band top and 1.86 eV below the conduction-band bottom. That isn't among the levels above, since the state at a charge of +2 misses being stable by 0.09 eV where it comes nearest. In that state, with one unpaired electron and 82% of the atoms' spin on one Sb and four O, it has 4 O at 2.00 Å, where Zn had 4 O at 1.98 Å.", "No run was made at a charge of 0, so a deeper state there isn't ruled out. No run was made at a negative charge, since the search stops where PBEsol shows no level of the defect's own for more electrons, so such a state isn't ruled out. No search was made for a distortion that traps its electron on the host's atoms, and one so light is taken to stay free.", "HSE06 often makes so wide a gap too narrow, by a few tenths of an eV or, in the widest, by over 2 eV, so levels may lie further from one edge or both than is given, and one just inside the true gap may be missed."], "on DD-RSH-CAM": ["Our DFT code then relaxed the perfect cell and three of the defect's structures in DD-RSH-CAM, on the same lattice. The perfect cell's atoms moved by up to 0.01 Å, which gained 0.01 eV, and the defect's structures were given the same moves beforehand. The valence-band top and the gap of 5.73 eV are DD-RSH-CAM's by our DFT code for the crystal's own cell, whose atoms were relaxed likewise, but on a k-mesh and with its symmetry kept. That widened the gap by 0.01 eV. DD-RSH-CAM's share of exact exchange falls from 100% at short range to 30% at long range, which is the inverse of the crystal's electronic permittivity, and is half way between at 0.3 Å.", "The study in r²SCAN has these doubts. No charge more negative than +1 was calculated. The defect may rearrange again to take more carriers, so which of those are stable isn't known. The hybrid started only from its structures, so a level beside a charge of 0 isn't settled here either.", "At each structure's end our DFT code searched for a lower electronic state, with the net spin free. The atoms were held in that search, so it can miss a state that is lower only once they have moved. For the states that count it found none more than 0.03 eV lower.", "With r²SCAN, VASP also relaxed the states that are stable or nearly so in a larger supercell, of 160 atoms whose images lie 13.1 Å apart, and corrected them likewise. That changed their energies by −0.51 eV at +3, −0.10 eV at +2 and −0.06 eV at +1. DD-RSH-CAM wasn't run in that cell, and its energies at those charges are given the same changes. A still larger cell might move a level by up to as much again, either way. Any other charge takes the change of the nearest one that was repeated.", "As the Fermi level rises through the gap, the defect's charge seems to go from +3 to +1, then 0. (+3/+1) lies 3.45 eV above the valence-band top and 2.28 eV below the conduction-band bottom. It takes more than one electron at once (negative U), and there the charge +2 lies 0.12 eV higher. (+1/0) is shallow: no supercell had that charge, and a hydrogen-like model with a calculated band mass of 0.3 free-electron masses binds it by roughly 0.084 eV. No negative state was found to be stable in the gap.", "Counting from the valence-band top, the study from r²SCAN's energies, in HSE06's gap of 3.9 eV, has (+3/+1) at 1.77 eV; (+1/0) shallow, about 0.084 eV from the conduction-band bottom by a hydrogen-like model. That puts (+3/+1) 2.10 eV below HSE06's conduction-band bottom. Not all of that study's levels are settled.", "At a charge of +3, it has 5 O at 1.89 to 2.03 Å, where Zn had 4 O at 1.98 Å, and lies 0.3 Å off the site, and one O atom has moved 0.9 Å towards the defect's site. At a charge of +1, it has 4 O at 2.07 to 2.12 Å, where Zn had 4 O at 1.98 Å.", "The defect's own relaxation in DD-RSH-CAM gained 0.10 eV at +3, 0.05 eV at +2 and 0.03 eV at +1.", "The following capture's numbers are only for information, and aren't settled, since one of its two states isn't counted as stable. At a charge of +1 the defect can capture a hole from the valence-band top, which frees 3.33 eV. The atoms then move, by 1.6 amu^½ Å in mass-weighted distance, and give 1.07 eV to phonons, so the emission peaks at 2.27 eV. Of that relaxation, 0.35 eV is the correction for the cell's size, mostly for the ions' polarisation beyond it. The motion and its forces are only those within the cell. By the forces that set off that motion, the phonons' mean energy is 64 meV, and so the Huang–Rhys factor is 17. That makes the band 0.62 eV wide at half its height in the cold, and 0.67 eV at 300 K. The two states' parabolas cross 1.2 eV up, which is the classical barrier to capture without light. Any error in DD-RSH-CAM's gap passes into these energies. This capture is at the level (+2/+1), 3.33 eV above the valence-band top and 2.40 eV below the conduction-band bottom. That isn't among the levels above, since the state at a charge of +2 misses being stable by 0.12 eV where it comes nearest. In that state, with one unpaired electron and 83% of the atoms' spin on one Sb and four O, it has 4 O at 1.98 Å, where Zn had 4 O at 1.98 Å.", "No run was made at a charge of 0, so a deeper state there isn't ruled out. No run was made at a negative charge, since the search stops where PBEsol shows no level of the defect's own for more electrons, so such a state isn't ruled out. No search was made for a distortion that traps its electron on the host's atoms, and one so light is taken to stay free.", "In our tests on oxides of Zn, Cd or main-group metals, DD-RSH-CAM's gap was usually wider than the measured one, in nine of them by 0.7 eV on average. So this gap may be too wide, and levels may lie nearer one edge or both than is given."]}, "run_times": ["HSE06 single point, with a search for lower states, in our DFT code, 2 runs (64 atoms): 81 to 159 s each on 8 vCPUs (AMD EPYC).", "HSE06 relaxation, with a search for lower states, in our DFT code, 4 runs (64 atoms): 133 to 1,059 s each on 8 vCPUs (AMD EPYC).", "HSE06 band edges of the host in our DFT code (8 atoms): 12 s on 16 vCPUs (AMD EPYC).", "HSE06 relaxation of the host's own cell in our DFT code (8 atoms): 16 s on 8 vCPUs (AMD EPYC).", "HSE06 band edges of the host in our DFT code (8 atoms): 24 s on 8 vCPUs (AMD EPYC).", "DD-RSH-CAM single point, with a search for lower states, in our DFT code, 2 runs (64 atoms): 240 to 290 s each on 8 vCPUs (AMD EPYC).", "DD-RSH-CAM relaxation, with a search for lower states, in our DFT code, 4 runs (64 atoms): 191 to 1,296 s each on 8 vCPUs (AMD EPYC, Intel Xeon).", "DD-RSH-CAM band edges of the host in our DFT code (8 atoms): 14 s on 16 vCPUs (AMD EPYC).", "DD-RSH-CAM relaxation of the host's own cell in our DFT code (8 atoms): 81 s on 8 vCPUs (Intel Xeon).", "DD-RSH-CAM band edges of the host in our DFT code (8 atoms): 54 s on 8 vCPUs (Intel Xeon).", "HSE06 single point of a reference in our DFT code, 2 runs (2 atoms): 28 to 36 s each on 8 vCPUs (AMD EPYC).", "r²SCAN single point, with a search for lower states, in our DFT code, 3 runs (64 atoms): 29 to 100 s each on 8 vCPUs (AMD EPYC, Intel Xeon).", "r²SCAN single point of a reference in our DFT code, 2 runs (2 atoms): 5 to 6 s each on 8 vCPUs (AMD EPYC).", "G₀W₀ of the host in our DFT code (8 atoms): 10 s on 16 vCPUs (AMD EPYC).", "G₀W₀ of a doped supercell in our DFT code, 2 runs (64 atoms): 53 to 160 s each on 16 vCPUs (AMD EPYC)."]}